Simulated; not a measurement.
{"series": "The ions of MoCl₂₋ₙ(OMe)ₙ, in the gas", "what_changes": "the number of Cl ligands that OMe replaces, n", "about": "These values are gathered from the members' own records, and the series may have further members that aren't given here. A pair of members is compared in the methods that have both. The methods disagree on it if two put it in opposite orders, each by more than any stated margin, and it's otherwise too close to tell if one is within that margin. Signs are counted likewise. A percentage is null where the mean size is within the margin. Agreement between methods doesn't show that they're right.", "quantities": [{"quantity": "the vertical ionisation energy, in eV", "methods_and_checks": ["Single points in PySCF, in a triple-zeta basis with diffuse functions (quadruple zeta for CCSD(T)), on ωB97X-D3(BJ) structures, with a shared spin–orbit shift and, unless the value is vertical, zero-point energy. A member may never have been made. The check that follows covers only the members that are marked as within it. On 24 measured vertical ionisation energies of transition metals' compounds (d⁰ and d¹⁰ halides and oxides, metallocenes and two carbonyls), ωB97M-V is off by a mean of 0.22 eV (2.3%), which passes the limit of 5% that was set beforehand, as do its trends."], "members": [{"member": "MoCl2", "ωB97M-V": 8.88, "PBE0-D3(BJ)": 8.83, "r²SCAN-D4": 8.67, "B2GP-PLYP-D3(BJ)": 8.73, "CCSD(T)": 8.78}, {"member": "MoCl(OMe)", "ωB97M-V": 7.91, "PBE0-D3(BJ)": 7.9, "r²SCAN-D4": 7.81, "B2GP-PLYP-D3(BJ)": 7.82, "CCSD(T)": 7.91}], "agreement": {"margin": 0.05, "all methods": {"on_each_member's_sign": {"agree": 2, "disagree": 0}, "on_each_pair's_order": {"agree": 1, "disagree": 0}}, "PBE0-D3(BJ) against ωB97M-V": {"on_each_member's_sign": {"agree": 2, "disagree": 0}, "on_each_pair's_order": {"agree": 1, "disagree": 0}, "mean_difference": -0.03, "mean_absolute_difference_as_percent_of_the_mean_size": 0.4, "mean_absolute_difference_in_changes_between_members_as_percent_of_their_mean_size": 4.1}, "r²SCAN-D4 against ωB97M-V": {"on_each_member's_sign": {"agree": 2, "disagree": 0}, "on_each_pair's_order": {"agree": 1, "disagree": 0}, "mean_difference": -0.155, "mean_absolute_difference_as_percent_of_the_mean_size": 1.8, "mean_absolute_difference_in_changes_between_members_as_percent_of_their_mean_size": 11.3}, "B2GP-PLYP-D3(BJ) against ωB97M-V": {"on_each_member's_sign": {"agree": 2, "disagree": 0}, "on_each_pair's_order": {"agree": 1, "disagree": 0}, "mean_difference": -0.12, "mean_absolute_difference_as_percent_of_the_mean_size": 1.4, "mean_absolute_difference_in_changes_between_members_as_percent_of_their_mean_size": 6.2}, "CCSD(T) against ωB97M-V": {"on_each_member's_sign": {"agree": 2, "disagree": 0}, "on_each_pair's_order": {"agree": 1, "disagree": 0}, "mean_difference": -0.05, "mean_absolute_difference_as_percent_of_the_mean_size": 0.6, "mean_absolute_difference_in_changes_between_members_as_percent_of_their_mean_size": 10.3}}}, {"quantity": "the adiabatic ionisation energy, in eV", "methods_and_checks": ["Single points in PySCF, in a triple-zeta basis with diffuse functions (quadruple zeta for CCSD(T)), on ωB97X-D3(BJ) structures, with a shared spin–orbit shift and, unless the value is vertical, zero-point energy. A member may never have been made. Each ion has the lowest form that any start reached. Other isomers weren't searched for, and may lie lower. The check that follows covers only the members that are marked as within it. On 23 measured adiabatic ionisation energies of transition metals' compounds (small oxides, carbonyls, Cp compounds and three monofluorides), ωB97M-V is off by a mean of 0.22 eV (2.9%), which passes the limit of 5% that was set beforehand, as do its trends."], "members": [{"member": "MoCl2", "ωB97M-V": 8.69, "PBE0-D3(BJ)": 8.64, "r²SCAN-D4": 8.52, "B2GP-PLYP-D3(BJ)": 8.56, "CCSD(T)": 8.62}, {"member": "MoCl(OMe)", "ωB97M-V": 7.45, "PBE0-D3(BJ)": 7.41, "r²SCAN-D4": 7.31, "B2GP-PLYP-D3(BJ)": 7.28, "CCSD(T)": 7.35}], "agreement": {"margin": 0.05, "all methods": {"on_each_member's_sign": {"agree": 2, "disagree": 0}, "on_each_pair's_order": {"agree": 1, "disagree": 0}}, "PBE0-D3(BJ) against ωB97M-V": {"on_each_member's_sign": {"agree": 2, "disagree": 0}, "on_each_pair's_order": {"agree": 1, "disagree": 0}, "mean_difference": -0.045, "mean_absolute_difference_as_percent_of_the_mean_size": 0.6, "mean_absolute_difference_in_changes_between_members_as_percent_of_their_mean_size": 0.8}, "r²SCAN-D4 against ωB97M-V": {"on_each_member's_sign": {"agree": 2, "disagree": 0}, "on_each_pair's_order": {"agree": 1, "disagree": 0}, "mean_difference": -0.155, "mean_absolute_difference_as_percent_of_the_mean_size": 1.9, "mean_absolute_difference_in_changes_between_members_as_percent_of_their_mean_size": 2.4}, "B2GP-PLYP-D3(BJ) against ωB97M-V": {"on_each_member's_sign": {"agree": 2, "disagree": 0}, "on_each_pair's_order": {"agree": 1, "disagree": 0}, "mean_difference": -0.15, "mean_absolute_difference_as_percent_of_the_mean_size": 1.9, "mean_absolute_difference_in_changes_between_members_as_percent_of_their_mean_size": 3.2}, "CCSD(T) against ωB97M-V": {"on_each_member's_sign": {"agree": 2, "disagree": 0}, "on_each_pair's_order": {"agree": 1, "disagree": 0}, "mean_difference": -0.085, "mean_absolute_difference_as_percent_of_the_mean_size": 1.1, "mean_absolute_difference_in_changes_between_members_as_percent_of_their_mean_size": 2.4}}}, {"quantity": "the adiabatic electron affinity, in eV", "methods_and_checks": ["Single points in PySCF, in a triple-zeta basis with diffuse functions (quadruple zeta for CCSD(T)), on ωB97X-D3(BJ) structures, with a shared spin–orbit shift and, unless the value is vertical, zero-point energy. A member may never have been made. Each ion has the lowest form that any start reached. Other isomers weren't searched for, and may lie lower. The check that follows covers only the members that are marked as within it. On 36 measured adiabatic electron affinities of transition metals' compounds (mostly oxides and carbonyls, with only two halides), ωB97M-V is off by a mean of 0.20 eV (9.8%), which passes the limit of 12% that was set beforehand, as do its trends."], "members": [{"member": "MoCl2", "ωB97M-V": 2.35, "PBE0-D3(BJ)": 2.38, "r²SCAN-D4": 2.34, "B2GP-PLYP-D3(BJ)": 2.36, "CCSD(T)": 2.45}, {"member": "MoCl(OMe)", "ωB97M-V": 1.41, "PBE0-D3(BJ)": 1.45, "r²SCAN-D4": 1.41, "B2GP-PLYP-D3(BJ)": 1.39, "CCSD(T)": 1.49}], "agreement": {"margin": 0.05, "all methods": {"on_each_member's_sign": {"agree": 2, "disagree": 0}, "on_each_pair's_order": {"agree": 1, "disagree": 0}}, "PBE0-D3(BJ) against ωB97M-V": {"on_each_member's_sign": {"agree": 2, "disagree": 0}, "on_each_pair's_order": {"agree": 1, "disagree": 0}, "mean_difference": 0.035, "mean_absolute_difference_as_percent_of_the_mean_size": 1.9, "mean_absolute_difference_in_changes_between_members_as_percent_of_their_mean_size": 1.1}, "r²SCAN-D4 against ωB97M-V": {"on_each_member's_sign": {"agree": 2, "disagree": 0}, "on_each_pair's_order": {"agree": 1, "disagree": 0}, "mean_difference": -0.005, "mean_absolute_difference_as_percent_of_the_mean_size": 0.3, "mean_absolute_difference_in_changes_between_members_as_percent_of_their_mean_size": 1.1}, "B2GP-PLYP-D3(BJ) against ωB97M-V": {"on_each_member's_sign": {"agree": 2, "disagree": 0}, "on_each_pair's_order": {"agree": 1, "disagree": 0}, "mean_difference": -0.005, "mean_absolute_difference_as_percent_of_the_mean_size": 0.8, "mean_absolute_difference_in_changes_between_members_as_percent_of_their_mean_size": 3.2}, "CCSD(T) against ωB97M-V": {"on_each_member's_sign": {"agree": 2, "disagree": 0}, "on_each_pair's_order": {"agree": 1, "disagree": 0}, "mean_difference": 0.09, "mean_absolute_difference_as_percent_of_the_mean_size": 4.8, "mean_absolute_difference_in_changes_between_members_as_percent_of_their_mean_size": 2.1}}}, {"quantity": "the peak of the total cross section for ionisation by electrons, in Å²", "methods_and_checks": ["The binary-encounter-Bethe (BEB) model, on PySCF's Hartree–Fock orbitals with its threshold moved to DFT's ionisation energy, or on G₀W₀'s levels from ωB97X-D3(BJ). Both have core potentials beyond Ne. On 1 measured peak cross section of a transition metal's compound, BEB on Hartree–Fock's levels is off by 0.30 Å² (2.0%), but that is too few to judge."], "members": [{"member": "MoCl2", "BEB on Hartree–Fock's levels": 11.1, "BEB on G₀W₀'s levels": 12.7}, {"member": "MoCl(OMe)", "BEB on Hartree–Fock's levels": 12.3, "BEB on G₀W₀'s levels": 14.3}], "agreement": {"BEB on G₀W₀'s levels against BEB on Hartree–Fock's levels": {"on_each_member's_sign": {"agree": 2, "disagree": 0}, "on_each_pair's_order": {"agree": 1, "disagree": 0}, "mean_difference": 1.8, "mean_absolute_difference_as_percent_of_the_mean_size": 15.4, "mean_absolute_difference_in_changes_between_members_as_percent_of_their_mean_size": 33.3}}}, {"quantity": "the mean static electronic polarisability, in Å³", "methods_and_checks": ["ωB97M-V without its VV10 term, in PySCF, with all electrons in x2c-TZVPPall and diffuse functions. The polarisability is the electronic part alone, from the dipole in small static fields. The check that follows covers only the members that are marked as within it. On 16 measured polarisabilities (of hydrides, halides, three metallocenes and OsO4), ωB97M-V is off by a mean of 0.31 Å³ (3.6%), which passes the limit of 6% that was set beforehand, as do its trends."], "members": [{"member": "MoCl2", "ωB97M-V": 10.7}, {"member": "MoCl(OMe)", "ωB97M-V": 11.8}]}]}